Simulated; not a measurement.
{"film": "amorphous In–Ga–Zn oxide (In:Ga:Zn = 2:1:2)", "defect": "one F in place of an O", "series": "F atoms in place of O in amorphous In–Ga–Zn oxide (In:Ga:Zn = 2:1:2), from site to site", "method": "Plane-wave PAW DFT in our DFT code, at the one k-point (¼, ¼, ¼) and at the film's own fixed lattice. r²SCAN found the structures, with the middle of a smooth cutoff at 330 eV in the searches and then at 540 eV. HSE06, DD-PBE0 and HISS are single points at those structures, at 510 eV. DD-PBE0 has 1/ε∞ = 0.265 of exact exchange, by the film's calculated ε∞, and HISS is a double range-separated hybrid. An even number of electrons was relaxed without spin, and then tested for a lower magnetic state in r²SCAN, but not in the hybrids. \"HSE06, relaxed\" is no single point, but has each structure converged again in HSE06. At each charge DFT relaxed starting structures about the site. Where a first round of those gave a form of the wanted sort, with an even number of electrons, a learned potential proposed more. The lowest form of that sort was taken, which needn't be the lowest in the cell. Where hops were searched, it then settled, step by step, into any lower minimum that it reaches with its charge kept, either over less than 0.2 eV or, if that minimum is no hop away, by a way no higher than its lowest hop. The film wasn't annealed about it. At +1 it's the ion F⁻ at the chosen O's site, or within 2.5 Å of it. At −1, r²SCAN searched for a form that traps two further electrons on metals, of which one lies within 4.2 Å of that site or of the ion. Where there is none, or the level (+1/−1) lies over the conduction edge, it's a shallow donor as far as this search shows, and any such trap is at most metastable. Its starts had the ion at or beside its site, so that form and level are for an ion that has had no time to diffuse away. Parting into a neutral vacancy and a distant ion is often lower, and is estimated apart, where both were calculated. That adds the vacancy's formation energy to that of the added ion that is its cell's lowest in r²SCAN, with no interaction or barrier. Charge 0 wasn't searched, since all three traps of one electron that we tested gave it to the band in a larger cell. A formation energy has the Fermi level at the same method's conduction edge, counts F from ½F₂ and O from ½O₂ at rest, and has Kumagai and Oba's correction for a charge's images. A level (q/q′) is the Fermi level at which those charges' lowest forms tie. Unless they say otherwise, levels are counted from the same method's conduction edge in the perfect cell, with its atoms at rest, so a positive one is in the band. The valence edge is that cell's highest filled level, and a level under it means that the holes would rather be in the band. Two charges' forms may lie at different places, and what is calculated from both then includes the energy of that move. The edges are from a 2×2×2 mesh through Γ. Electrons that spread over more than a quarter of the atoms are the band's, and give no value. Atoms' charges and spins, lengths and harmonic wavenumbers are r²SCAN's, the last with all but the defect's own atoms held. A free energy adds the ideal gases, those atoms' modes and an O₂'s spin states, less the chosen O's three modes for each O of the film that those atoms include or replace, and no other change in the film's vibrations or edges. To see whether the glass itself had relaxed, each of r²SCAN's forms was undone and relaxed, which can miss a gain. A form one hop away wasn't, and may include one. It's the end of a hop that was recorded, and others may end lower. In, Ga and Zn count as bonded to O, F or N within 2.65, 2.35 and 2.5 Å, and to Cl within 0.35 more. Two anions are bonded within 2.1 Å, or 2.3 with Cl. A metal's count of O leaves out an added O₂. Its bond to O is broken or made if it passes that length by 0.15 Å on both sides. Coordinates are in Å from the middle of the defect's anions, or from the O that has most of a lone hole, as are a form's distances to the chosen site and to other forms. The film's change leaves out any atom that is added or taken out, with its bonds.", "film's_making": "The film is modelled by 7 cubic, periodic and stoichiometric cells of 161 atoms, with no surface and no hydrogen of their own. A learned potential cooled each from a melt, at 10 K/ps from 1,900 to 700 K, at no pressure. 1 more of this film's cells was dropped for beginning to crystallise. r²SCAN relaxed the cells to zero pressure, though a cube keeps a shear stress of about 1 GPa, and aged them: it put a vacancy (neutral, and +2) or a proton at each O, or a hydride beside each metal atom, relaxed, undid that and relaxed again, and kept any form that was over 0.04 eV lower with no O–O or metal–metal bond. A wider search can still find lower ones. A sputtered or ALD film isn't made so, and its structure may differ.", "known_errors": "At 30 sites of ten such defects in three compositions, r²SCAN's search was repeated with up to twice the starts and other random shakes. Of their 55 forms, 51 kept their energy within 0.05 eV. The other four differed by 0.3 to 0.5 eV (20 to 35% of r²SCAN's mean gap), two each way, so a search can miss a lower form. The two that fell were among the five traps beside F or Cl, so the level (+1/−1) may well be too high, there by 0.15 eV. In cells four times as large, relaxed again in r²SCAN at the lower cutoff and with no new search, 55 formation energies moved by 0.13 eV, and 39 levels by 0.12 (root mean squares; both about 9% of that gap). Those of charged added O, of two holes and of two trapped electrons moved by up to 0.5. At the same structures, 16 r²SCAN levels differed in VASP by 0.04 eV, and 47 formation energies by 0.08 (root mean squares; 3 and 6% of that gap). From each method's conduction edge, 27 two-electron levels of added O, and of N, F or Cl in an O's place, lay on average 0.60 eV higher in r²SCAN than in the RPA with G₀W₀'s edge, and 0.42 higher in HSE06 (20 and 14% of G₀W₀'s gap). DD-PBE0's and HISS's differed from the RPA's by 2 and 4% of it (root mean squares).", "lab_check": "No energy or level of this defect in an amorphous film was compared with a measurement, so those and their trends with composition are unchecked. In crystals, the enthalpies of making ZnF₂ and GaF₃ from their metals' oxides and F₂, with O₂ given off, were compared with measured ones, at 298 K and with r²SCAN's harmonic modes. HSE06's were 2.5% off (0.05 eV for each F; a root mean square), within our bar of 0.2 eV, r²SCAN's and DD-PBE0's 3%, and HISS's 6%. In crystalline In₂O₃ and ZnO, r²SCAN's search found no form that traps further electrons. That agrees with measured films of In₂O₃ and (Mg,Zn)O, in which F is a shallow donor, though most of their F gives no carrier. HSE06's gap of amorphous InGaZnO₄ is 21% under measured ones, and DD-PBE0's and HISS's are 8 to 9% over.", "cell": {"atoms": "In28 Ga14 Zn28 O91", "side_Å": 12.62, "film's_density_g/cm³": 6.03}, "site": "cell 3, site 140 (In2Zn2), an O that was chosen at random, apart from its cell's others", "that_O_in_the_perfect_film": {"its_metals_(and_how_many_O_each_has)": "Zn at 1.93 Å (4 O), Zn at 1.93 Å (4 O), In at 2.16 Å (6 O), In at 2.22 Å (6 O)", "Bader_charge_e": -1.28, "electron's_potential_energy_over_the_mean_at_O_eV": -0.21, "atoms_within_3.5_Å_of_it_xyz": "O 0.00 0.00 0.00; Zn 0.59 -1.78 0.43; Zn -1.23 -0.24 -1.47; In 1.44 1.60 -0.12; In -1.34 0.93 1.50; O -2.45 0.98 -0.46; O 0.22 2.34 1.67; O 1.58 -2.16 -1.23; O 2.41 0.59 1.61; O -0.16 -0.37 2.98; O 0.53 2.29 -1.96; O -2.60 -1.73 -1.02; O -0.74 -3.01 1.10; Ga 1.72 -0.61 2.88; O -2.70 -0.65 1.98; O 1.87 -2.24 1.81; O 2.97 0.94 -1.57"}, "cell's_gap_eV": {"r²SCAN": 1.2, "HSE06": 2.32, "DD-PBE0": 3.15, "HISS": 3.23, "HSE06, relaxed": 2.36}, "calculated_static_permittivity_in_the_correction": 13.2, "charges": [{"charge": "+1", "starting_structures": "24", "it_is": "a fluoride ion", "its_anions": [{"atom": "F", "its_metals_(and_how_many_O_each_has)": "Zn at 2.00 Å (3 O), Zn at 2.11 Å (3 O), In at 2.24 Å (5 O)", "Bader_charge_e": -0.8}], "from_the_chosen_site_Å": 0.15, "film's_change": {"furthest_move": "Zn by 0.83 Å", "move_over_0.5_Å": "1 Zn and 1 O", "bonds_broken": "3 Zn–O", "bonds_made": "1 In–O and 1 Zn–O"}, "atoms_within_3.5_Å_xyz": "F 0.00 0.00 0.00; Zn 0.45 -1.88 0.50; Zn -1.04 0.56 -1.74; In 1.41 1.74 -0.01; O -2.37 1.12 -0.38; In -1.63 1.12 1.78; O 1.48 -2.07 -1.13; O 0.28 2.15 -1.85; O 0.05 2.37 1.65; O 2.33 0.67 1.62; O -0.22 -0.30 2.95; O -2.65 -1.70 -0.92; O -0.89 -2.97 1.24; Ga 1.64 -0.54 2.89; O 1.81 -2.18 1.84; O 2.87 1.09 -1.48; Zn 0.11 -2.19 -2.64; O -1.33 -0.88 -3.04", "its_own_atoms'_wavenumbers_cm⁻¹": [390, 291, 197], "formation_energy_eV": {"r²SCAN": -0.9, "HSE06": -0.68, "DD-PBE0": -0.33, "HISS": -0.3}, "of_which_the_images'_correction_in_r²SCAN_eV": 0.09, "to_add_for_a_free_energy_eV": {"against": "1 bar of F₂ and 0.2 bar of O₂", "100 °C": -0.07}}, {"charge": "−1", "starting_structures": "43, of which 33 shared their charge with a band, or had no bond to hold it", "it_is": "a fluoride ion, with two electrons trapped near it", "its_anions": [{"atom": "F", "its_metals_(and_how_many_O_each_has)": "Zn at 1.97 Å (3 O), Zn at 2.19 Å (4 O), In at 2.36 Å (4 O)", "Bader_charge_e": -0.81}], "trapped_electrons": {"of_the_highest_filled_level": "In with 5 O has 18% (and gains 0.56 e), In with 4 O has 15% (and gains 0.43 e)", "closest_of_those_metals": "In–In at 2.88 Å, against 3.29 in the perfect film"}, "from_the_chosen_site_Å": 0.76, "film's_change": {"furthest_move": "Zn by 1.21 Å", "move_over_0.5_Å": "1 Zn and 3 O", "bonds_broken": "1 In–O and 1 Zn–O", "bonds_made": "2 In–O, 1 Ga–O and 2 Zn–O"}, "atoms_within_3.5_Å_xyz": "F 0.00 0.00 0.00; Zn 0.56 -1.57 1.05; Zn -1.04 1.04 -1.62; In 1.24 1.92 0.56; O 1.63 -1.89 -0.55; O -2.34 1.39 -0.13; Zn 0.17 -1.90 -1.99; In -1.18 1.49 2.05; O 0.38 2.57 -1.40; O -1.32 -0.78 -2.60; O 1.24 0.23 -2.82; O -2.76 -1.48 -0.44; O 2.83 1.28 -0.86; O -0.82 -2.65 1.79; O 2.31 0.93 2.22; Zn 3.21 -0.69 -0.83", "its_own_atoms'_wavenumbers_cm⁻¹": [378, 194, 170], "trapped_electrons'_Kohn–Sham_level_from_the_conduction_edge_eV": {"r²SCAN": 0.08, "HSE06": -0.4, "DD-PBE0": -1.13, "HISS": -0.82, "HSE06, relaxed": -0.62}, "formation_energy_eV": {"r²SCAN": 1.24, "HSE06": 1.11, "DD-PBE0": 0.79, "HISS": 1.07, "HSE06, relaxed": 1.07}, "of_which_the_images'_correction_in_r²SCAN_eV": 0.06, "to_add_for_a_free_energy_eV": {"against": "1 bar of F₂ and 0.2 bar of O₂", "100 °C": -0.09}}], "between_the_charges'_forms_in_r²SCAN_Å": {"+1 and −1": 0.7}, "levels_from_the_conduction_edge_eV": {"(+1/−1)": {"r²SCAN": 1.07, "HSE06": 0.9, "DD-PBE0": 0.56, "HISS": 0.68}}, "stablest_of_these_charges_at_the_conduction_edge,_before_any_hop": {"r²SCAN": "+1", "HSE06": "+1", "DD-PBE0": "+1", "HISS": "+1"}, "those_methods_agree_on_it": true, "formation_energy_of_this_site's_bare_vacancy,_before_any_settling_elsewhere,_by_charge_eV": {"+2": {"r²SCAN": 3.79, "HSE06": 4.11, "DD-PBE0": 4.89, "HISS": 5.54, "HSE06, relaxed": 4.17}, "0": {"r²SCAN": 4.02, "HSE06": 3.88, "DD-PBE0": 3.94, "HISS": 4.39, "HSE06, relaxed": 3.88}}, "energy_of_filling_it_from_½F₂,_with_electrons_at_the_conduction_edge_eV": {"from charge 0 to +1": {"r²SCAN": -4.92, "HSE06": -4.56, "DD-PBE0": -4.26, "HISS": -4.69}, "from charge +2 to +1": {"r²SCAN": -4.69, "HSE06": -4.79, "DD-PBE0": -5.22, "HISS": -5.84}}, "if_it_parts_into_that_vacancy_and_a_distant_ion": {"added_ions_compared_in_this_cell": 2, "formation_energy_of_the_lowest_at_−1_eV": {"r²SCAN": -2.77, "HSE06": -2.53, "DD-PBE0": -2.89, "HISS": -2.96, "HSE06, relaxed": -2.56}, "its_sum_with_the_neutral_vacancy's_eV": {"r²SCAN": 1.25, "HSE06": 1.36, "DD-PBE0": 1.04, "HISS": 1.43, "HSE06, relaxed": 1.31}, "that_sum_over_the_searched_form_at_−1_eV": {"r²SCAN": 0.01, "HSE06": 0.25, "DD-PBE0": 0.25, "HISS": 0.36, "HSE06, relaxed": 0.25}, "level_(+1/−1)_with_that_sum,_from_the_conduction_edge_eV": {"r²SCAN": 1.08, "HSE06": 1.02, "DD-PBE0": 0.68, "HISS": 0.86}}, "notes": ["At charge +1, relaxing in HSE06 led to another structure, with a move of 0.7 Å, so that has no value.", "At charge −1, in r²SCAN, the highest filled level lies over the conduction edge or within 0.3 eV of it, so in a larger cell the band may take its electrons.", "At charge −1, the film doesn't go back once the defect is undone, but in r²SCAN stays 0.08 eV over where it began.", "In r²SCAN, HSE06, DD-PBE0 and HISS it's a shallow donor here, unless the ion can leave its site behind, and this form at −1 is at most metastable."], "note_on_the_runs": "A run of rough relaxations has up to four, with the time of all and the steps of the longest.", "run_times": ["rough r²SCAN relaxations of a search, in our DFT code, 35 runs (161 atoms): 125 to 3,505 s each on 4 vCPUs (AMD EPYC, Intel Xeon).", "relaxations with a learned potential, and not DFT (161 atoms): 5 s on one shared H100.", "r²SCAN relaxation and single point, in our DFT code, 5 runs (161 atoms): 152 to 232 s each on 8 vCPUs (AMD EPYC).", "single points in HSE06, DD-PBE0, HISS, with the search for lower states, in our DFT code, 2 runs (161 atoms): 38 to 47 s each on one H100.", "HSE06 relaxation and single point, in our DFT code, 2 runs (161 atoms): 27 to 36 s each on one H100.", "r²SCAN force constants by finite differences, in our DFT code, 3 runs (161 atoms): 163 to 190 s each on 8 vCPUs (AMD EPYC).", "the molecule F₂ in each method, with its modes, in our DFT code (2 atoms): 199 s on 8 vCPUs (AMD EPYC).", "the molecule O₂ in each method, in our DFT code (2 atoms): 48 s on one H200.", "rough r²SCAN relaxations of a search, in our DFT code (161 atoms): 42 s on 8 vCPUs (AMD EPYC).", "single points in HSE06, DD-PBE0, HISS, with the search for lower states, in our DFT code (161 atoms): 58 s on one H200.", "HSE06 relaxation and single point, in our DFT code (161 atoms): 19 s on one H200.", "single points in r²SCAN, HSE06, DD-PBE0, HISS, with the search for lower states, in our DFT code (161 atoms): 119 s on one H200.", "single points in HSE06, with the search for lower states, in our DFT code (161 atoms): 34 s on one H200."]}